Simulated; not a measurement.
{"formula": "Au3Sb2F18", "space_group": "P2_1/c", "property": "Mössbauer parameters", "of": {"nucleus": "197Au"}, "method": {"name": "r²SCAN+rVV10", "program": "dft", "known_error": "Those of linear gold(I) were 11 to 38% too small, and those of square-planar gold(III) up to 1.9 mm/s off, most of all where the measured one is near zero. These runs use the DFT code's usual PAW data, as the ground state did."}, "notes": ["The hyperfine field rests on the calculated magnetic order, leaves out its orbital and dipolar parts, which can be as large, and isn't given as a value. It has hardly been tested at this nucleus, and may be several times off.", "Spin–orbit coupling is left out, which can move the gradients at and beside Au and Sb. In our tests it moved some heavy elements' by next to nothing, and Bi's in Bi₂Se₃ by over half.", "The gradients are those of the magnetic state, whose order, uneven filling of the orbitals or slight distortion can give a site a gradient or an asymmetry that the structure's symmetry forbids.", "The line was fitted to shifts from −1.47 to +2.45 mm/s, so one outside that range may be further off.", "The remaining notes are on the crystal's structure and ground state.", "Without a U, the gap in r²SCAN+rVV10 of a compound with moments on an open d shell can be several times too narrow.", "With spin–orbit coupling a gap in r²SCAN+rVV10 is usually too narrow, so it needn't be nearer the real one than the gap without.", "r²SCAN+rVV10 can choose the wrong magnetic order, or give one to a crystal that really has none."], "caution": "The crystal's structure or ground state is in some doubt; see the notes after the results.", "values": {"sites": {"Au1": {"isomer_shift_mm_per_s": null, "quadrupole_splitting_mm_per_s": -2.71, "Vzz_1e21_V_per_m2": -25.4, "asymmetry": 0.19, "Vzz_axis": "at 85° to its shortest bond (to F)", "contact_hyperfine_field_T": null}, "Au2": {"isomer_shift_mm_per_s": null, "quadrupole_splitting_mm_per_s": -3.87, "Vzz_1e21_V_per_m2": -36.4, "asymmetry": 0.08, "Vzz_axis": "at 90° to its shortest bond (to F)", "contact_hyperfine_field_T": null}}}, "structure": {"cell": {"a": 8.92, "b": 8.259, "c": 9.892, "beta": 118.49}, "sites": [["Au", "2a", 0, 0, 0], ["Au", "4e", 0.1706, 0.1696, 0.3672], ["Sb", "4e", 0.3638, 0.6247, 0.2259], ["F", "4e", 0.0948, 0.2107, 0.6836], ["F", "4e", 0.1393, 0.5241, 0.7435], ["F", "4e", 0.1674, 0.6296, 0.2518], ["F", "4e", 0.1972, 0.1324, 0.9859], ["F", "4e", 0.225, 0.03, 0.5497], ["F", "4e", 0.2588, 0.7151, 0.5737], ["F", "4e", 0.4356, 0.0609, 0.8481], ["F", "4e", 0.4588, 0.1026, 0.3233], ["F", "4e", 0.4819, 0.728, 0.8856]], "relaxed_in": "r²SCAN+rVV10", "starting_structure": "a measured one from the Crystallography Open Database"}, "ground_state": {"method": "r²SCAN+rVV10", "program": "dft", "energy_above_hull_meV_per_atom": 0, "magnetic_order": "antiferromagnetic"}, "notes_on_the_results": {"notes": ["The parameters are for atoms at rest. Velocities are for the γ ray of 77.3 keV. The splitting has the sign of eQVzz, for the ground level's tabulated quadrupole moment Q of +547 mb (Stone, IAEA, INDC(NDS)-0833, 2021). A site's number counts its element's sites in the structure's order.", "At Au1 the isomer shift comes out as −6.12 mm/s.", "At Au1 the calculation gives a contact hyperfine field of size 152.0 T.", "At Au2 the isomer shift comes out as −1.78 mm/s.", "At Au2 the calculation gives a contact hyperfine field of size 3.5 T.", "By Löwdin's projections in the DFT code, Au1's d orbitals hold 9.20 electrons, and dxy + dx²−y² − (dxz + dyz)/2 − dz² is −0.62, with z along the axis of Vzz; Au2's d orbitals hold 8.82 electrons, and dxy + dx²−y² − (dxz + dyz)/2 − dz² is −0.93, with z along the axis of Vzz. These counts move charge from anions to cations, so they compare only between sites with like neighbours, and to about 0.03 electron. A positive imbalance makes Vzz more positive, but uneven p orbitals, which aren't counted, often outweigh it.", "The isomer shift is against a source in Pt, from the density at the nucleus by a straight line that is fitted to the measured shifts of 12 sites. It misses those by nearly a fifth of their range, so the shift isn't given as a value.", "The remaining notes are on the crystal's structure and ground state.", "The ground state's band edges weren't searched for again with spin–orbit coupling, so its gap with that may be too wide."]}, "run_times": {"this_property": ["r²SCAN+rVV10 single point with electric field gradients (46 atoms, 72 k-points, spin-polarised): 1.7 min on 16 vCPUs (Intel Xeon).", "r²SCAN+rVV10 single point (46 atoms, 72 k-points, spin-polarised): 2.5 min on 16 vCPUs (AMD EPYC).", "Together these used 68 vCPU-minutes."]}}